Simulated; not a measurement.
{"formula": "MoSi2", "space_group": "I4/mmm", "property": "relaxed structure and ground state", "method": {"name": "LDA", "program": "dft", "in_general": "The crystal is relaxed with density functional theory in a plane-wave PAW code, using LDA, the local density approximation, with spin. DFT starts from a learned potential's guess (PET-MAD or PET-OMat) where that lies near the starting structure, and from the starting structure too where the guess goes far. A few collinear magnetic orders are tried wherever a moment survives, and the relaxation keeps the starting symmetry unless such an order lowers it. All this is at 0 K, for perfectly ordered crystals, without zero-point energy, spin–orbit coupling, a Hubbard U or long-range dispersion forces.", "caveats": ["Its PAW files were made for PBE, and in tests two programs' LDA formation energies typically differed by 0.01 eV per atom, and by 0.02 in oxides."]}, "values": {"volume_Å3_per_atom": 13.06, "density_g_per_cm3": 6.45, "formation_energy_eV_per_atom": -0.591, "band_gap_eV": 0.0, "magnetic_order": "none"}, "structure": {"cell": {"a": 3.174, "c": 7.777}, "sites": [["Mo", "2a", 0, 0, 0], ["Si", "4e", 0, 0, 0.3353]], "relaxed_in": "LDA", "starting_structure": "a measured one from the Crystallography Open Database", "before_relaxation": {"space_group": "I4/mmm", "cell": {"a": 3.2, "c": 7.861}, "sites": [["Mo", "2a", 0, 0, 0], ["Si", "4e", 0, 0, 0.333]]}}, "measured": ["Measured at an unlisted temperature: a = 3.200 Å and c = 7.861 Å (Zeitschrift für Physikalische Chemie (Leipzig) 128, 39, 1927; COD 1010282). Cells that old were often given in kX units, and so may be 0.2% too short. The relaxed volume is 2.7% smaller. In the measured cell, the relaxed fractional coordinates put every atom within 0.02 Å of its measured place."], "notes_on_the_results": {"notes": ["Relaxed MoSi₂: space group I4/mmm, 3 atoms in the primitive cell, 13.06 Å³ per atom, 6.45 g/cm³", "Neighbours: Mo has 10 Si (8 at 2.58 and 2 at 2.61 Å) and 4 Mo at 3.17 Å. Si has 5 Si (1 at 2.56 and 4 at 2.61 Å) and 5 Mo (4 at 2.58 and 1 at 2.61 Å).", "Formation energy: −0.591 eV per atom, from bcc Mo (space group Im-3m) and Si (space group Fd-3m).", "Magnetism: no moments. No lower state came from starting with parallel spins.", "Band gap (LDA): none, so it is a metal. Its electrons could fill whole bands, but these overlap the next by at least 0.93 eV. The density of states at the Fermi level, averaged over about 0.1 eV, is 0.08 per eV per atom."]}, "run_times": {"this_calculation": ["LDA single point, 4 runs (3 atoms): from 1 s (243 k-points, spin-polarised) to 3 s (864 k-points, spin-polarised, light settings) on 4 vCPUs (AMD EPYC), summing to 7 s.", "LDA relaxation, 2 runs (3 atoms, 5 steps): 4 s (972 k-points) and 12 s (5,400 k-points) on 4 vCPUs (AMD EPYC).", "LDA single point with band energies (3 atoms, 1,125 k-points, bands at 460 k-points): 2 s on 4 vCPUs (AMD EPYC).", "Together these used 1.7 vCPU-minutes."]}}